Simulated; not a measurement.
{"material": "amorphous Al₀.₇Ge₀.₃O₁.₆₅ on 4H-SiC", "family": "amorphous insulators on GaN and silicon carbide", "design": {"channel": "4H-SiC", "host": "Al", "guest": "Ge", "share": 0.3, "nitrogen": 0}, "what": "one periodic stack of amorphous Al₀.₇Ge₀.₃O₁.₆₅ and 4H-SiC(0001), with two interfaces", "formula": "Al30C120Ge13H24O83Si120", "method": "Quenched from the melt with the learned potential PET-MAD, and partly relaxed in r²SCAN with the channel's inner planes held. The barriers use this stack's line-up, HSE06 edges for the channel, and dielectric-dependent PBE0 edges for the vibrating glass. The channel is two mirrored halves, whose backs are capped with hydrogen and face each other across a gap.", "check_against_measurements": {"summary": "Barriers for holes were compared with 18 photoemission values from three groups, mostly of simple oxides on GaN. A change of insulator within one group's values was 0.63 eV off, against 1.03 eV for predicting no change, but among the metal oxides alone it was hardly better than predicting no change. Barriers for electrons failed the same check (1.6 eV off, no better than no change), and oxynitrides, the interface's own dipole and the other properties are unchecked.", "properties": {"barrier for holes": {"bar": "missed, with an error in a change of 0.63 eV, where 0.5 was allowed and predicting no change gives 1.03", "least_change_taken_as_resolved": "0.65 eV"}}, "failed": {"barrier for electrons": "an error in a change of 1.63 eV, against a bar of 0.50 and 1.60 for predicting no change"}}, "known_limit": "Against 12 measured cases on GaN and SiC, ten of this method's conduction edges were within about 0.8 eV, as often high as low. MgO's was about 3 eV too low, and that of an oxide of Al and Ti 1.5 eV too high. So a change in the barrier for electrons between insulators was no better than predicting none.", "caveats": ["By our own rule, a cell is partly crystallised if its cations' strongest Bragg peak is over half a perfect crystal's. Glassy ones have 0.15 to 0.4 of it, and some lie between.", "The hybrid's gaps of these glasses can miss those of real films by about 2 eV either way. Silica's is 9.9 eV against a measured 8.9 (Afanas'ev and Stesmans, 2000), and MgO's barriers on GaN are 2.3 eV for holes and 0.1 for electrons, against a measured 1.2 and 2.8 (Supardan and colleagues, 2019)."], "against_photoemission": "This very pair wasn't compared. In the check's Al₂O₃ on 4H-SiC, the insulator's conduction edge over the channel's valence edge is 0.82 eV below one group's measured value, and the barrier for holes is 0.71 eV above one group's measured value. This design may miss by another amount.", "quench_ps": 13.8, "partly_crystallised": false, "strongest_bragg_peak_of_the_cations": 0.197, "barriers_ev": {"electrons": 0.189, "holes": 3.329}, "r2scan_gap_at_one_k_point_ev": 1.572, "largest_force_left_ev_angstrom": 0.06, "structure_from_learned_potential": {"lattice_angstrom": [[9.228, 5.328, 0.0], [-9.228, 5.328, 0.0], [0.0, 0.0, 45.172]], "sites_fractional": [["Si", 0.0036, 0.5119, 0.6059], ["Si", 0.1729, 0.8452, 0.6067], ["Si", 0.0005, 0.0118, 0.6081], ["Si", 0.1678, 0.3431, 0.6061], ["Si", 0.338, 0.6729, 0.605], ["Si", 0.3382, 0.1762, 0.607], ["Si", 0.5059, 0.5072, 0.6058], ["Si", 0.6689, 0.8393, 0.6061], ["Si", 0.505, 0.0012, 0.6075], ["Si", 0.6749, 0.341, 0.6074], ["Si", 0.839, 0.6732, 0.607], ["Si", 0.8355, 0.1745, 0.607], ["C", 0.1711, 0.6763, 0.5924], ["C", 0.3402, 0.0085, 0.5936], ["C", 0.17, 0.1755, 0.5935], ["C", 0.3358, 0.5045, 0.5923], ["C", 0.5026, 0.8371, 0.5918], ["C", 0.506, 0.3392, 0.5931], ["C", 0.6726, 0.6741, 0.5927], ["C", 0.8346, 0.0075, 0.5928], ["C", 0.6684, 0.1704, 0.5935], ["C", 0.8374, 0.507, 0.5921], ["C", 0.0046, 0.8439, 0.594], ["C", 0.0012, 0.3413, 0.5926], ["Si", 0.1671, 0.6684, 0.5508], ["Si", 0.3347, 0.0015, 0.5514], ["Si", 0.1671, 0.1681, 0.5513], ["Si", 0.3334, 0.5002, 0.5507], ["Si", 0.5004, 0.8341, 0.5506], ["Si", 0.5011, 0.334, 0.5513], ["Si", 0.6679, 0.668, 0.551], ["Si", 0.8335, 0.0012, 0.5512], ["Si", 0.6667, 0.1669, 0.5514], ["Si", 0.8338, 0.5009, 0.5508], ["Si", 0.0006, 0.8354, 0.5516], ["Si", 0.9998, 0.3344, 0.5509], ["C", 0.1667, 0.5, 0.5371], ["C", 0.3333, 0.8333, 0.5371], ["C", 0.1667, 1.0, 0.5371], ["C", 0.3333, 0.3333, 0.5371], ["C", 0.5, 0.6667, 0.5371], ["C", 0.5, 0.1667, 0.5371], ["C", 0.6667, 0.5, 0.5371], ["C", 0.8333, 0.8333, 0.5371], ["C", 0.6667, 1.0, 0.5371], ["C", 0.8333, 0.3333, 0.5371], ["C", 0.0, 0.6667, 0.5371], ["C", 0.0, 0.1667, 0.5371], ["Si", 0.1667, 0.5, 0.4952], ["Si", 0.3333, 0.8333, 0.4952], ["Si", 0.1667, 1.0, 0.4952], ["Si", 0.3333, 0.3333, 0.4952], ["Si", 0.5, 0.6667, 0.4952], ["Si", 0.5, 0.1667, 0.4952], ["Si", 0.6667, 0.5, 0.4952], ["Si", 0.8333, 0.8333, 0.4952], ["Si", 0.6667, 1.0, 0.4952], ["Si", 0.8333, 0.3333, 0.4952], ["Si", 0.0, 0.6667, 0.4952], ["Si", 0.0, 0.1667, 0.4952], ["C", 0.1667, 0.6667, 0.4812], ["C", 0.3333, 0.0, 0.4812], ["C", 0.1667, 0.1667, 0.4812], ["C", 0.3333, 0.5, 0.4812], ["C", 0.5, 0.8333, 0.4812], ["C", 0.5, 0.3333, 0.4812], ["C", 0.6667, 0.6667, 0.4812], ["C", 0.8333, 0.0, 0.4812], ["C", 0.6667, 0.1667, 0.4812], ["C", 0.8333, 0.5, 0.4812], ["C", 0.0, 0.8333, 0.4812], ["C", 0.0, 0.3333, 0.4812], ["Si", 0.1667, 0.6667, 0.4394], ["Si", 0.3333, 0.0, 0.4394], ["Si", 0.1667, 0.1667, 0.4394], ["Si", 0.3333, 0.5, 0.4394], ["Si", 0.5, 0.8333, 0.4394], ["Si", 0.5, 0.3333, 0.4394], ["Si", 0.6667, 0.6667, 0.4394], ["Si", 0.8333, 0.0, 0.4394], ["Si", 0.6667, 0.1667, 0.4394], ["Si", 0.8333, 0.5, 0.4394], ["Si", 0.0, 0.8333, 0.4394], ["Si", 0.0, 0.3333, 0.4394], ["C", 1.0, 0.5, 0.4256], ["C", 0.1667, 0.8333, 0.4256], ["C", 0.0, 0.0, 0.4256], ["C", 0.1667, 0.3333, 0.4256], ["C", 0.3333, 0.6667, 0.4256], ["C", 0.3333, 0.1667, 0.4256], ["C", 0.5, 0.5, 0.4256], ["C", 0.6667, 0.8333, 0.4256], ["C", 0.5, 1.0, 0.4256], ["C", 0.6667, 0.3333, 0.4256], ["C", 0.8333, 0.6667, 0.4256], ["C", 0.8333, 0.1667, 0.4256], ["Si", 1.0, 0.5, 0.3837], ["Si", 0.1667, 0.8333, 0.3837], ["Si", 0.0, 0.0, 0.3837], ["Si", 0.1667, 0.3333, 0.3837], ["Si", 0.3333, 0.6667, 0.3837], ["Si", 0.3333, 0.1667, 0.3837], ["Si", 0.5, 0.5, 0.3837], ["Si", 0.6667, 0.8333, 0.3837], ["Si", 0.5, 1.0, 0.3837], ["Si", 0.6667, 0.3333, 0.3837], ["Si", 0.8333, 0.6667, 0.3837], ["Si", 0.8333, 0.1667, 0.3837], ["C", 0.1667, 0.6667, 0.3697], ["C", 0.3333, 0.0, 0.3697], ["C", 0.1667, 0.1667, 0.3697], ["C", 0.3333, 0.5, 0.3697], ["C", 0.5, 0.8333, 0.3697], ["C", 0.5, 0.3333, 0.3697], ["C", 0.6667, 0.6667, 0.3697], ["C", 0.8333, 0.0, 0.3697], ["C", 0.6667, 0.1667, 0.3697], ["C", 0.8333, 0.5, 0.3697], ["C", 0.0, 0.8333, 0.3697], ["C", 0.0, 0.3333, 0.3697], ["H", 0.1667, 0.6667, 0.3461], ["H", 0.3333, 0.0, 0.3461], ["H", 0.1667, 0.1667, 0.3461], ["H", 0.3333, 0.5, 0.3461], ["H", 0.5, 0.8333, 0.3461], ["H", 0.5, 0.3333, 0.3461], ["H", 0.6667, 0.6667, 0.3461], ["H", 0.8333, 0.0, 0.3461], ["H", 0.6667, 0.1667, 0.3461], ["H", 0.8333, 0.5, 0.3461], ["H", 0.0, 0.8333, 0.3461], ["H", 0.0, 0.3333, 0.3461], ["Si", 0.9946, 0.4963, 0.0012], ["Si", 0.1632, 0.8335, 0.9975], ["Si", 0.0027, 0.0022, 0.9991], ["Si", 0.164, 0.3363, 0.0034], ["Si", 0.3335, 0.6659, 0.9976], ["Si", 0.3303, 0.1678, 0.9983], ["Si", 0.492, 0.492, 0.9971], ["Si", 0.667, 0.8361, 0.998], ["Si", 0.5018, 0.0012, 0.9996], ["Si", 0.6614, 0.3316, 0.0012], ["Si", 0.837, 0.6651, 0.9987], ["Si", 0.835, 0.1686, 0.001], ["C", 0.1652, 0.6662, 0.012], ["C", 0.3329, 0.0008, 0.0119], ["C", 0.1668, 0.1684, 0.0143], ["C", 0.3345, 0.5022, 0.014], ["C", 0.4996, 0.833, 0.013], ["C", 0.496, 0.3314, 0.0139], ["C", 0.6643, 0.6646, 0.0101], ["C", 0.8337, 0.0003, 0.0133], ["C", 0.6671, 0.1672, 0.0142], ["C", 0.8302, 0.498, 0.0148], ["C", 0.999, 0.8338, 0.0136], ["C", 0.9971, 0.3332, 0.0156], ["Si", 0.1668, 0.6671, 0.0548], ["Si", 0.3331, 0.0002, 0.0547], ["Si", 0.167, 0.1665, 0.0558], ["Si", 0.3346, 0.5011, 0.0556], ["Si", 0.4998, 0.833, 0.0551], ["Si", 0.4988, 0.333, 0.0555], ["Si", 0.666, 0.6662, 0.0542], ["Si", 0.8333, 0.9996, 0.0554], ["Si", 0.6666, 0.1666, 0.0559], ["Si", 0.8329, 0.5, 0.056], ["Si", 0.9998, 0.8332, 0.0552], ["Si", 0.9991, 0.3331, 0.0567], ["C", 0.1667, 0.5, 0.0696], ["C", 0.3333, 0.8333, 0.0696], ["C", 0.1667, 1.0, 0.0696], ["C", 0.3333, 0.3333, 0.0696], ["C", 0.5, 0.6667, 0.0696], ["C", 0.5, 0.1667, 0.0696], ["C", 0.6667, 0.5, 0.0696], ["C", 0.8333, 0.8333, 0.0696], ["C", 0.6667, 1.0, 0.0696], ["C", 0.8333, 0.3333, 0.0696], ["C", 0.0, 0.6667, 0.0696], ["C", 0.0, 0.1667, 0.0696], ["Si", 0.1667, 0.5, 0.1115], ["Si", 0.3333, 0.8333, 0.1115], ["Si", 0.1667, 1.0, 0.1115], ["Si", 0.3333, 0.3333, 0.1115], ["Si", 0.5, 0.6667, 0.1115], ["Si", 0.5, 0.1667, 0.1115], ["Si", 0.6667, 0.5, 0.1115], ["Si", 0.8333, 0.8333, 0.1115], ["Si", 0.6667, 1.0, 0.1115], ["Si", 0.8333, 0.3333, 0.1115], ["Si", 0.0, 0.6667, 0.1115], ["Si", 0.0, 0.1667, 0.1115], ["C", 0.1667, 0.6667, 0.1254], ["C", 0.3333, 0.0, 0.1254], ["C", 0.1667, 0.1667, 0.1254], ["C", 0.3333, 0.5, 0.1254], ["C", 0.5, 0.8333, 0.1254], ["C", 0.5, 0.3333, 0.1254], ["C", 0.6667, 0.6667, 0.1254], ["C", 0.8333, 0.0, 0.1254], ["C", 0.6667, 0.1667, 0.1254], ["C", 0.8333, 0.5, 0.1254], ["C", 0.0, 0.8333, 0.1254], ["C", 0.0, 0.3333, 0.1254], ["Si", 0.1667, 0.6667, 0.1672], ["Si", 0.3333, 0.0, 0.1672], ["Si", 0.1667, 0.1667, 0.1672], ["Si", 0.3333, 0.5, 0.1672], ["Si", 0.5, 0.8333, 0.1672], ["Si", 0.5, 0.3333, 0.1672], ["Si", 0.6667, 0.6667, 0.1672], ["Si", 0.8333, 0.0, 0.1672], ["Si", 0.6667, 0.1667, 0.1672], ["Si", 0.8333, 0.5, 0.1672], ["Si", 0.0, 0.8333, 0.1672], ["Si", 0.0, 0.3333, 0.1672], ["C", 1.0, 0.5, 0.181], ["C", 0.1667, 0.8333, 0.181], ["C", 0.0, 0.0, 0.181], ["C", 0.1667, 0.3333, 0.181], ["C", 0.3333, 0.6667, 0.181], ["C", 0.3333, 0.1667, 0.181], ["C", 0.5, 0.5, 0.181], ["C", 0.6667, 0.8333, 0.181], ["C", 0.5, 1.0, 0.181], ["C", 0.6667, 0.3333, 0.181], ["C", 0.8333, 0.6667, 0.181], ["C", 0.8333, 0.1667, 0.181], ["Si", 1.0, 0.5, 0.223], ["Si", 0.1667, 0.8333, 0.223], ["Si", 0.0, 0.0, 0.223], ["Si", 0.1667, 0.3333, 0.223], ["Si", 0.3333, 0.6667, 0.223], ["Si", 0.3333, 0.1667, 0.223], ["Si", 0.5, 0.5, 0.223], ["Si", 0.6667, 0.8333, 0.223], ["Si", 0.5, 1.0, 0.223], ["Si", 0.6667, 0.3333, 0.223], ["Si", 0.8333, 0.6667, 0.223], ["Si", 0.8333, 0.1667, 0.223], ["C", 0.1667, 0.6667, 0.2369], ["C", 0.3333, 0.0, 0.2369], ["C", 0.1667, 0.1667, 0.2369], ["C", 0.3333, 0.5, 0.2369], ["C", 0.5, 0.8333, 0.2369], ["C", 0.5, 0.3333, 0.2369], ["C", 0.6667, 0.6667, 0.2369], ["C", 0.8333, 0.0, 0.2369], ["C", 0.6667, 0.1667, 0.2369], ["C", 0.8333, 0.5, 0.2369], ["C", 0.0, 0.8333, 0.2369], ["C", 0.0, 0.3333, 0.2369], ["H", 0.1667, 0.6667, 0.2606], ["H", 0.3333, 0.0, 0.2606], ["H", 0.1667, 0.1667, 0.2606], ["H", 0.3333, 0.5, 0.2606], ["H", 0.5, 0.8333, 0.2606], ["H", 0.5, 0.3333, 0.2606], ["H", 0.6667, 0.6667, 0.2606], ["H", 0.8333, 0.0, 0.2606], ["H", 0.6667, 0.1667, 0.2606], ["H", 0.8333, 0.5, 0.2606], ["H", 0.0, 0.8333, 0.2606], ["H", 0.0, 0.3333, 0.2606], ["Al", 0.3134, 0.6712, 0.9242], ["Al", 0.5284, 0.3379, 0.9322], ["O", 0.7838, 0.905, 0.7346], ["O", 0.6464, 0.9557, 0.7001], ["O", 0.951, 0.3872, 0.8084], ["O", 0.8765, 0.715, 0.7486], ["O", 0.9434, 0.6474, 0.8919], ["O", 0.9766, 0.1273, 0.7516], ["O", 0.5255, 0.0134, 0.9634], ["O", 0.5555, 0.2072, 0.9124], ["Al", 0.5672, 0.3159, 0.7811], ["Al", 0.3356, 0.9444, 0.891], ["O", 0.5189, 0.7348, 0.7927], ["Ge", 0.6997, 0.2068, 0.8953], ["O", 0.9779, 0.5474, 0.7466], ["O", 0.4508, 0.3757, 0.6937], ["Al", 0.0363, 0.3718, 0.9394], ["O", 0.3385, 0.66, 0.962], ["O", 0.7045, 0.3499, 0.6427], ["O", 0.3859, 0.84, 0.91], ["O", 0.1287, 0.2991, 0.9168], ["Al", 0.6601, 0.558, 0.8473], ["O", 0.3765, 0.3282, 0.9111], ["O", 0.4605, 0.1453, 0.7524], ["O", 0.7553, 0.1957, 0.7434], ["O", 0.6061, 0.1908, 0.691], ["O", 0.1445, 0.2006, 0.6889], ["Al", 0.0491, 0.7536, 0.7357], ["O", 0.6014, 0.6254, 0.7469], ["O", 0.6623, 0.8424, 0.6421], ["O", 0.293, 0.0577, 0.6979], ["Al", 0.5737, 0.6109, 0.7873], ["O", 0.355, 0.8278, 0.6875], ["O", 0.1676, 0.5498, 0.697], ["O", 0.2381, 0.6253, 0.817], ["O", 0.8554, 0.6463, 0.9635], ["O", 0.4587, 0.0652, 0.8648], ["Al", 0.2726, 0.3069, 0.9448], ["O", 0.1497, 0.3587, 0.6436], ["O", 0.9958, 0.0417, 0.6431], ["O", 0.0119, 0.6844, 0.8077], ["Ge", 0.9156, 0.7941, 0.8163], ["O", 0.3231, 0.182, 0.9617], ["O", 0.918, 0.228, 0.6967], ["O", 0.1917, 0.3441, 0.7993], ["O", 0.4368, 0.7306, 0.7399], ["Ge", 0.6773, 0.0169, 0.9471], ["O", 0.2077, 0.3514, 0.8526], ["O", 0.7333, 0.5927, 0.6937], ["Al", 0.7932, 0.6693, 0.9062], ["O", 0.7556, 0.437, 0.7923], ["O", 0.6742, 0.8607, 0.9613], ["O", 0.5124, 0.9839, 0.6438], ["Al", 0.7691, 0.2747, 0.6699], ["O", 0.507, 0.5093, 0.6409], ["O", 0.1536, 0.3448, 0.9673], ["Ge", 0.4236, 0.7777, 0.8171], ["O", 0.192, 0.8263, 0.8623], ["Ge", 0.3088, 0.2237, 0.6786], ["Al", 0.5046, 0.6563, 0.8708], ["Al", 0.1332, 0.6853, 0.8379], ["O", 0.9666, 0.4633, 0.965], ["O", 0.8636, 0.366, 0.9146], ["Al", 0.0481, 0.8421, 0.883], ["O", 0.0602, 0.5148, 0.8567], ["O", 0.5843, 0.2053, 0.8101], ["O", 0.9295, 0.847, 0.9135], ["Al", 0.2778, 0.0895, 0.7393], ["O", 0.4733, 0.5043, 0.8446], ["O", 0.9494, 0.9299, 0.7928], ["Ge", 0.9375, 0.5134, 0.7849], ["Ge", 0.2948, 0.7044, 0.7198], ["O", 0.4968, 0.7919, 0.8516], ["O", 0.3344, 0.6662, 0.6414], ["O", 0.3205, 0.1648, 0.8221], ["O", 0.3368, 0.177, 0.6432], ["O", 0.8475, 0.192, 0.6441], ["Al", 0.8939, 0.5962, 0.6724], ["Al", 0.8175, 0.4771, 0.9467], ["O", 0.0205, 0.0118, 0.9635], ["Ge", 0.1435, 0.2839, 0.7616], ["Al", 0.9409, 0.9412, 0.7551], ["Al", 0.6027, 0.7823, 0.7237], ["O", 0.7354, 0.4541, 0.8508], ["O", 0.1944, 0.9686, 0.9067], ["Al", 0.0787, 0.9212, 0.9396], ["O", 0.6574, 0.3387, 0.9647], ["O", 0.3718, 0.5756, 0.8979], ["Al", 0.9948, 0.5171, 0.8921], ["O", 0.1267, 0.5458, 0.9186], ["O", 0.155, 0.8409, 0.962], ["Ge", 0.4204, 0.0774, 0.8288], ["O", 0.1013, 0.9429, 0.7424], ["O", 0.8782, 0.4409, 0.6919], ["O", 0.2265, 0.7951, 0.7393], ["O", 0.838, 0.1708, 0.9636], ["Al", 0.1233, 0.4262, 0.8287], ["O", 0.6767, 0.6719, 0.878], ["O", 0.85, 0.6673, 0.6424], ["O", 0.118, 0.4144, 0.7451], ["Al", 0.335, 0.3399, 0.8232], ["Al", 0.1765, 0.5303, 0.6582], ["Ge", 0.2242, 0.8839, 0.6799], ["Al", 0.5565, 0.5455, 0.6769], ["Al", 0.7546, 0.3284, 0.8303], ["O", 0.5308, 0.6916, 0.6884], ["Al", 0.8186, 0.0876, 0.7253], ["O", 0.2726, 0.2426, 0.7494], ["O", 0.4598, 0.4542, 0.9614], ["O", 0.7085, 0.0558, 0.9098], ["Ge", 0.7209, 0.5734, 0.7326], ["Ge", 0.5467, 0.864, 0.6676], ["O", 0.4853, 0.4185, 0.7925], ["Al", 0.2673, 0.3826, 0.8904], ["O", 0.9573, 0.8519, 0.8514], ["O", 0.6469, 0.3902, 0.7421], ["O", 0.695, 0.4968, 0.9212], ["O", 0.0221, 0.5313, 0.6428], ["Al", 0.9973, 0.4153, 0.7182], ["O", 0.0474, 0.7485, 0.6941], ["O", 0.7699, 0.2285, 0.8597], ["O", 0.1815, 0.8584, 0.6431], ["Al", 0.0074, 0.1868, 0.6647], ["O", 0.3753, 0.912, 0.8092], ["O", 0.7264, 0.6648, 0.8131], ["Ge", 0.6152, 0.2132, 0.7281]]}, "structure_after_r2scan": {"lattice_angstrom": [[9.228, 5.328, 0.0], [-9.228, 5.328, 0.0], [0.0, 0.0, 45.172]], "sites_fractional": [["Si", 0.0025, 0.5085, 0.6058], ["Si", 0.1709, 0.8411, 0.6065], ["Si", 0.9994, 0.0072, 0.608], ["Si", 0.1665, 0.3387, 0.6062], ["Si", 0.3375, 0.6699, 0.6051], ["Si", 0.3369, 0.1716, 0.6071], ["Si", 0.5038, 0.5026, 0.6059], ["Si", 0.6679, 0.8353, 0.6062], ["Si", 0.503, 0.9968, 0.6079], ["Si", 0.6745, 0.3386, 0.6078], ["Si", 0.8376, 0.6698, 0.6073], ["Si", 0.8343, 0.1704, 0.607], ["C", 0.1704, 0.6729, 0.5927], ["C", 0.3387, 0.0046, 0.5937], ["C", 0.1693, 0.172, 0.5937], ["C", 0.3346, 0.5016, 0.5925], ["C", 0.5018, 0.8342, 0.592], ["C", 0.505, 0.3355, 0.5934], ["C", 0.6709, 0.6702, 0.593], ["C", 0.8335, 0.0038, 0.5929], ["C", 0.667, 0.1675, 0.594], ["C", 0.8364, 0.5041, 0.5923], ["C", 0.0029, 0.8401, 0.594], ["C", 0.0002, 0.338, 0.5929], ["Si", 0.1671, 0.6679, 0.5508], ["Si", 0.3347, 0.0009, 0.5513], ["Si", 0.1671, 0.1677, 0.5513], ["Si", 0.3333, 0.4997, 0.5507], ["Si", 0.5002, 0.8335, 0.5506], ["Si", 0.5012, 0.3333, 0.5513], ["Si", 0.6678, 0.6673, 0.5511], ["Si", 0.8332, 0.0005, 0.5511], ["Si", 0.6663, 0.1664, 0.5515], ["Si", 0.8337, 0.5005, 0.5508], ["Si", 0.0002, 0.8347, 0.5515], ["Si", 0.9995, 0.3338, 0.5509], ["C", 0.1667, 0.5, 0.5371], ["C", 0.3333, 0.8333, 0.5371], ["C", 0.1667, 1.0, 0.5371], ["C", 0.3333, 0.3333, 0.5371], ["C", 0.5, 0.6667, 0.5371], ["C", 0.5, 0.1667, 0.5371], ["C", 0.6667, 0.5, 0.5371], ["C", 0.8333, 0.8333, 0.5371], ["C", 0.6667, 1.0, 0.5371], ["C", 0.8333, 0.3333, 0.5371], ["C", 0.0, 0.6667, 0.5371], ["C", 0.0, 0.1667, 0.5371], ["Si", 0.1667, 0.5, 0.4952], ["Si", 0.3333, 0.8333, 0.4952], ["Si", 0.1667, 1.0, 0.4952], ["Si", 0.3333, 0.3333, 0.4952], ["Si", 0.5, 0.6667, 0.4952], ["Si", 0.5, 0.1667, 0.4952], ["Si", 0.6667, 0.5, 0.4952], ["Si", 0.8333, 0.8333, 0.4952], ["Si", 0.6667, 1.0, 0.4952], ["Si", 0.8333, 0.3333, 0.4952], ["Si", 0.0, 0.6667, 0.4952], ["Si", 0.0, 0.1667, 0.4952], ["C", 0.1667, 0.6667, 0.4812], ["C", 0.3333, 0.0, 0.4812], ["C", 0.1667, 0.1667, 0.4812], ["C", 0.3333, 0.5, 0.4812], ["C", 0.5, 0.8333, 0.4812], ["C", 0.5, 0.3333, 0.4812], ["C", 0.6667, 0.6667, 0.4812], ["C", 0.8333, 0.0, 0.4812], ["C", 0.6667, 0.1667, 0.4812], ["C", 0.8333, 0.5, 0.4812], ["C", 0.0, 0.8333, 0.4812], ["C", 0.0, 0.3333, 0.4812], ["Si", 0.1667, 0.6667, 0.4394], ["Si", 0.3333, 0.0, 0.4394], ["Si", 0.1667, 0.1667, 0.4394], ["Si", 0.3333, 0.5, 0.4394], ["Si", 0.5, 0.8333, 0.4394], ["Si", 0.5, 0.3333, 0.4394], ["Si", 0.6667, 0.6667, 0.4394], ["Si", 0.8333, 0.0, 0.4394], ["Si", 0.6667, 0.1667, 0.4394], ["Si", 0.8333, 0.5, 0.4394], ["Si", 0.0, 0.8333, 0.4394], ["Si", 0.0, 0.3333, 0.4394], ["C", 1.0, 0.5, 0.4256], ["C", 0.1667, 0.8333, 0.4256], ["C", 0.0, 0.0, 0.4256], ["C", 0.1667, 0.3333, 0.4256], ["C", 0.3333, 0.6667, 0.4256], ["C", 0.3333, 0.1667, 0.4256], ["C", 0.5, 0.5, 0.4256], ["C", 0.6667, 0.8333, 0.4256], ["C", 0.5, 1.0, 0.4256], ["C", 0.6667, 0.3333, 0.4256], ["C", 0.8333, 0.6667, 0.4256], ["C", 0.8333, 0.1667, 0.4256], ["Si", 1.0, 0.5, 0.3837], ["Si", 0.1667, 0.8333, 0.3837], ["Si", 0.0, 0.0, 0.3837], ["Si", 0.1667, 0.3333, 0.3837], ["Si", 0.3333, 0.6667, 0.3837], ["Si", 0.3333, 0.1667, 0.3837], ["Si", 0.5, 0.5, 0.3837], ["Si", 0.6667, 0.8333, 0.3837], ["Si", 0.5, 1.0, 0.3837], ["Si", 0.6667, 0.3333, 0.3837], ["Si", 0.8333, 0.6667, 0.3837], ["Si", 0.8333, 0.1667, 0.3837], ["C", 0.1667, 0.6667, 0.3697], ["C", 0.3333, 0.0, 0.3697], ["C", 0.1667, 0.1667, 0.3697], ["C", 0.3333, 0.5, 0.3697], ["C", 0.5, 0.8333, 0.3697], ["C", 0.5, 0.3333, 0.3697], ["C", 0.6667, 0.6667, 0.3697], ["C", 0.8333, 0.0, 0.3697], ["C", 0.6667, 0.1667, 0.3697], ["C", 0.8333, 0.5, 0.3697], ["C", 0.0, 0.8333, 0.3697], ["C", 0.0, 0.3333, 0.3697], ["H", 0.1667, 0.6667, 0.3461], ["H", 0.3333, 0.0, 0.3461], ["H", 0.1667, 0.1667, 0.3461], ["H", 0.3333, 0.5, 0.3461], ["H", 0.5, 0.8333, 0.3461], ["H", 0.5, 0.3333, 0.3461], ["H", 0.6667, 0.6667, 0.3461], ["H", 0.8333, 0.0, 0.3461], ["H", 0.6667, 0.1667, 0.3461], ["H", 0.8333, 0.5, 0.3461], ["H", 0.0, 0.8333, 0.3461], ["H", 0.0, 0.3333, 0.3461], ["Si", 0.9923, 0.4924, 0.0012], ["Si", 0.161, 0.8292, 0.9978], ["Si", 0.0011, 0.9977, 0.9991], ["Si", 0.1627, 0.3331, 0.0037], ["Si", 0.331, 0.6617, 0.998], ["Si", 0.3306, 0.1642, 0.999], ["Si", 0.489, 0.4884, 0.9976], ["Si", 0.6652, 0.8314, 0.9988], ["Si", 0.5005, 0.997, 1.0], ["Si", 0.6592, 0.3272, 0.002], ["Si", 0.8336, 0.6605, 0.9989], ["Si", 0.8342, 0.1652, 0.0013], ["C", 0.163, 0.6625, 0.012], ["C", 0.3315, 0.9968, 0.012], ["C", 0.1654, 0.1649, 0.0141], ["C", 0.3322, 0.4988, 0.0143], ["C", 0.4976, 0.8291, 0.0132], ["C", 0.4949, 0.3286, 0.0143], ["C", 0.6624, 0.6609, 0.0104], ["C", 0.8329, 0.9971, 0.0134], ["C", 0.666, 0.1637, 0.0144], ["C", 0.8284, 0.4946, 0.0149], ["C", 0.9967, 0.8297, 0.0137], ["C", 0.996, 0.3302, 0.0156], ["Si", 0.1661, 0.6662, 0.0548], ["Si", 0.333, 0.9995, 0.0548], ["Si", 0.1668, 0.1659, 0.0557], ["Si", 0.3342, 0.5005, 0.0557], ["Si", 0.4993, 0.8321, 0.0552], ["Si", 0.4986, 0.3326, 0.0557], ["Si", 0.6655, 0.6654, 0.0544], ["Si", 0.8333, 0.9991, 0.0554], ["Si", 0.6666, 0.166, 0.056], ["Si", 0.8326, 0.4995, 0.0561], ["Si", 0.9992, 0.8325, 0.0552], ["Si", 0.9988, 0.3327, 0.0567], ["C", 0.1667, 0.5, 0.0696], ["C", 0.3333, 0.8333, 0.0696], ["C", 0.1667, 1.0, 0.0696], ["C", 0.3333, 0.3333, 0.0696], ["C", 0.5, 0.6667, 0.0696], ["C", 0.5, 0.1667, 0.0696], ["C", 0.6667, 0.5, 0.0696], ["C", 0.8333, 0.8333, 0.0696], ["C", 0.6667, 1.0, 0.0696], ["C", 0.8333, 0.3333, 0.0696], ["C", 0.0, 0.6667, 0.0696], ["C", 0.0, 0.1667, 0.0696], ["Si", 0.1667, 0.5, 0.1115], ["Si", 0.3333, 0.8333, 0.1115], ["Si", 0.1667, 1.0, 0.1115], ["Si", 0.3333, 0.3333, 0.1115], ["Si", 0.5, 0.6667, 0.1115], ["Si", 0.5, 0.1667, 0.1115], ["Si", 0.6667, 0.5, 0.1115], ["Si", 0.8333, 0.8333, 0.1115], ["Si", 0.6667, 1.0, 0.1115], ["Si", 0.8333, 0.3333, 0.1115], ["Si", 0.0, 0.6667, 0.1115], ["Si", 0.0, 0.1667, 0.1115], ["C", 0.1667, 0.6667, 0.1254], ["C", 0.3333, 0.0, 0.1254], ["C", 0.1667, 0.1667, 0.1254], ["C", 0.3333, 0.5, 0.1254], ["C", 0.5, 0.8333, 0.1254], ["C", 0.5, 0.3333, 0.1254], ["C", 0.6667, 0.6667, 0.1254], ["C", 0.8333, 0.0, 0.1254], ["C", 0.6667, 0.1667, 0.1254], ["C", 0.8333, 0.5, 0.1254], ["C", 0.0, 0.8333, 0.1254], ["C", 0.0, 0.3333, 0.1254], ["Si", 0.1667, 0.6667, 0.1672], ["Si", 0.3333, 0.0, 0.1672], ["Si", 0.1667, 0.1667, 0.1672], ["Si", 0.3333, 0.5, 0.1672], ["Si", 0.5, 0.8333, 0.1672], ["Si", 0.5, 0.3333, 0.1672], ["Si", 0.6667, 0.6667, 0.1672], ["Si", 0.8333, 0.0, 0.1672], ["Si", 0.6667, 0.1667, 0.1672], ["Si", 0.8333, 0.5, 0.1672], ["Si", 0.0, 0.8333, 0.1672], ["Si", 0.0, 0.3333, 0.1672], ["C", 1.0, 0.5, 0.181], ["C", 0.1667, 0.8333, 0.181], ["C", 0.0, 0.0, 0.181], ["C", 0.1667, 0.3333, 0.181], ["C", 0.3333, 0.6667, 0.181], ["C", 0.3333, 0.1667, 0.181], ["C", 0.5, 0.5, 0.181], ["C", 0.6667, 0.8333, 0.181], ["C", 0.5, 1.0, 0.181], ["C", 0.6667, 0.3333, 0.181], ["C", 0.8333, 0.6667, 0.181], ["C", 0.8333, 0.1667, 0.181], ["Si", 1.0, 0.5, 0.223], ["Si", 0.1667, 0.8333, 0.223], ["Si", 0.0, 0.0, 0.223], ["Si", 0.1667, 0.3333, 0.223], ["Si", 0.3333, 0.6667, 0.223], ["Si", 0.3333, 0.1667, 0.223], ["Si", 0.5, 0.5, 0.223], ["Si", 0.6667, 0.8333, 0.223], ["Si", 0.5, 1.0, 0.223], ["Si", 0.6667, 0.3333, 0.223], ["Si", 0.8333, 0.6667, 0.223], ["Si", 0.8333, 0.1667, 0.223], ["C", 0.1667, 0.6667, 0.2369], ["C", 0.3333, 0.0, 0.2369], ["C", 0.1667, 0.1667, 0.2369], ["C", 0.3333, 0.5, 0.2369], ["C", 0.5, 0.8333, 0.2369], ["C", 0.5, 0.3333, 0.2369], ["C", 0.6667, 0.6667, 0.2369], ["C", 0.8333, 0.0, 0.2369], ["C", 0.6667, 0.1667, 0.2369], ["C", 0.8333, 0.5, 0.2369], ["C", 0.0, 0.8333, 0.2369], ["C", 0.0, 0.3333, 0.2369], ["H", 0.1667, 0.6667, 0.2606], ["H", 0.3333, 0.0, 0.2606], ["H", 0.1667, 0.1667, 0.2606], ["H", 0.3333, 0.5, 0.2606], ["H", 0.5, 0.8333, 0.2606], ["H", 0.5, 0.3333, 0.2606], ["H", 0.6667, 0.6667, 0.2606], ["H", 0.8333, 0.0, 0.2606], ["H", 0.6667, 0.1667, 0.2606], ["H", 0.8333, 0.5, 0.2606], ["H", 0.0, 0.8333, 0.2606], ["H", 0.0, 0.3333, 0.2606], ["Al", 0.3022, 0.649, 0.9248], ["Al", 0.5165, 0.3158, 0.9336], ["O", 0.7747, 0.8803, 0.7343], ["O", 0.6378, 0.9354, 0.7], ["O", 0.9427, 0.3597, 0.8084], ["O", 0.8653, 0.6862, 0.7481], ["O", 0.9313, 0.6229, 0.8935], ["O", 0.9657, 0.1009, 0.7522], ["O", 0.5262, 0.0082, 0.9638], ["O", 0.5467, 0.1888, 0.9127], ["Al", 0.5552, 0.2879, 0.7811], ["Al", 0.321, 0.9175, 0.891], ["O", 0.5038, 0.7032, 0.7929], ["Ge", 0.6906, 0.1885, 0.8956], ["O", 0.9655, 0.517, 0.7464], ["O", 0.4446, 0.3586, 0.6942], ["Al", 0.0188, 0.3463, 0.9405], ["O", 0.3344, 0.6524, 0.9625], ["O", 0.7081, 0.3504, 0.6435], ["O", 0.3742, 0.8166, 0.9101], ["O", 0.1147, 0.2754, 0.9177], ["Al", 0.6448, 0.5301, 0.8473], ["O", 0.3661, 0.3097, 0.9118], ["O", 0.4487, 0.1186, 0.7521], ["O", 0.7378, 0.1613, 0.7443], ["O", 0.5995, 0.174, 0.6909], ["O", 0.141, 0.1891, 0.6891], ["Al", 0.0377, 0.7267, 0.735], ["O", 0.5912, 0.5992, 0.7466], ["O", 0.6604, 0.8353, 0.6423], ["O", 0.2827, 0.0389, 0.698], ["Al", 0.5597, 0.5811, 0.7867], ["O", 0.347, 0.8139, 0.6886], ["O", 0.1657, 0.5319, 0.6973], ["O", 0.2253, 0.5966, 0.8177], ["O", 0.8478, 0.638, 0.9635], ["O", 0.4432, 0.0399, 0.8652], ["Al", 0.2677, 0.2973, 0.9457], ["O", 0.1468, 0.3518, 0.6439], ["O", 0.994, 0.0333, 0.6432], ["O", 0.998, 0.6528, 0.8075], ["Ge", 0.9012, 0.7614, 0.8157], ["O", 0.3285, 0.1782, 0.9621], ["O", 0.9127, 0.2072, 0.6979], ["O", 0.1795, 0.3161, 0.7995], ["O", 0.4329, 0.715, 0.74], ["Ge", 0.6755, 0.0076, 0.9477], ["O", 0.1933, 0.3239, 0.853], ["O", 0.7247, 0.567, 0.6932], ["Al", 0.78, 0.6479, 0.9063], ["O", 0.7444, 0.4036, 0.7927], ["O", 0.6736, 0.8534, 0.962], ["O", 0.5081, 0.9747, 0.6443], ["Al", 0.7602, 0.259, 0.6696], ["O", 0.4998, 0.4965, 0.641], ["O", 0.1496, 0.3377, 0.9675], ["Ge", 0.4099, 0.7488, 0.8171], ["O", 0.1775, 0.7963, 0.8628], ["Ge", 0.303, 0.2082, 0.6785], ["Al", 0.4891, 0.6282, 0.8709], ["Al", 0.1195, 0.6565, 0.838], ["O", 0.9575, 0.4526, 0.9652], ["O", 0.853, 0.344, 0.9148], ["Al", 0.0349, 0.8158, 0.8832], ["O", 0.0459, 0.4873, 0.8572], ["O", 0.5678, 0.1764, 0.8104], ["O", 0.9168, 0.8266, 0.9131], ["Al", 0.2667, 0.0644, 0.739], ["O", 0.4583, 0.4762, 0.8447], ["O", 0.9371, 0.8986, 0.7925], ["Ge", 0.9261, 0.4823, 0.7845], ["Ge", 0.289, 0.6871, 0.7202], ["O", 0.4828, 0.764, 0.8516], ["O", 0.334, 0.6627, 0.6421], ["O", 0.3042, 0.1359, 0.8228], ["O", 0.336, 0.166, 0.6434], ["O", 0.8445, 0.184, 0.6445], ["Al", 0.8875, 0.5712, 0.67], ["Al", 0.809, 0.4671, 0.9475], ["O", 0.0183, 0.0034, 0.9633], ["Ge", 0.1331, 0.258, 0.7617], ["Al", 0.9304, 0.9144, 0.7549], ["Al", 0.5952, 0.7608, 0.7229], ["O", 0.7211, 0.4271, 0.8509], ["O", 0.1812, 0.9443, 0.9064], ["Al", 0.066, 0.9039, 0.9395], ["O", 0.651, 0.3277, 0.9654], ["O", 0.3568, 0.5501, 0.8981], ["Al", 0.9855, 0.4942, 0.8928], ["O", 0.1159, 0.5226, 0.9194], ["O", 0.1492, 0.8328, 0.9623], ["Ge", 0.4047, 0.0489, 0.829], ["O", 0.0906, 0.9165, 0.7422], ["O", 0.8753, 0.4209, 0.6916], ["O", 0.2124, 0.7642, 0.7413], ["O", 0.8394, 0.1653, 0.9634], ["Al", 0.1101, 0.3983, 0.8291], ["O", 0.6617, 0.645, 0.8779], ["O", 0.8469, 0.6605, 0.6428], ["O", 0.1107, 0.3899, 0.7451], ["Al", 0.3205, 0.3116, 0.8235], ["Al", 0.1752, 0.523, 0.6582], ["Ge", 0.2148, 0.8659, 0.6796], ["Al", 0.5501, 0.5272, 0.6767], ["Al", 0.7391, 0.3009, 0.8304], ["O", 0.5233, 0.6723, 0.688], ["Al", 0.8093, 0.0635, 0.7253], ["O", 0.2625, 0.2159, 0.7502], ["O", 0.4524, 0.4474, 0.9621], ["O", 0.7016, 0.0387, 0.9103], ["Ge", 0.7094, 0.5456, 0.7318], ["Ge", 0.5383, 0.8483, 0.667], ["O", 0.4734, 0.3899, 0.7927], ["Al", 0.2514, 0.3555, 0.891], ["O", 0.9413, 0.8161, 0.8511], ["O", 0.6382, 0.3638, 0.7424], ["O", 0.6825, 0.4779, 0.922], ["O", 0.0208, 0.5284, 0.6433], ["Al", 0.9944, 0.3946, 0.7177], ["O", 0.0415, 0.7252, 0.6937], ["O", 0.755, 0.2017, 0.8597], ["O", 0.177, 0.8519, 0.643], ["Al", 0.0038, 0.1755, 0.6649], ["O", 0.3594, 0.8823, 0.81], ["O", 0.7117, 0.6343, 0.8127], ["Ge", 0.6047, 0.1861, 0.7282]]}, "definitions": "The barrier for holes is the channel's valence edge less the insulator's, and that for electrons is the insulator's conduction edge less the channel's. By our own rule, the glass's valence edge passes over one filled level for every 20 anions, which in oxides usually puts it 0.2 to 0.7 eV under the highest, and with nitrogen can put it further. Its conduction edge passes over up to as many empty levels that are spread over fewer than ten atoms.", "run_times": ["r²SCAN and HSE06 on the channel's crystal (8 atoms): 8 s on 16 vCPUs (Intel Xeon).", "melt, quench and vibrations of the glass with PET-MAD, 6 runs (122 atoms): 4,022 to 5,899 s each on 4 vCPUs (AMD EPYC).", "r²SCAN relaxation of the glass in the DFT code, 5 runs (122 atoms): 102 to 635 s each on 16 vCPUs (AMD EPYC, Intel Xeon).", "levels of the glass in the DFT code, once with HSE06 and twice with dielectric-dependent PBE0, 5 runs (122 atoms): 272 to 422 s each on 16 vCPUs (AMD EPYC).", "r²SCAN relaxation of the glass in the DFT code, with no result: 557 s on 16 vCPUs (Intel Xeon).", "melt and quench of the insulator on the channel with PET-MAD, 10 runs (294 atoms): 776 to 1,284 s each on 16 vCPUs (AMD EPYC, Intel Xeon).", "r²SCAN relaxation of the stack in the DFT code, 10 runs (390 atoms): 145 to 446 s each on 16 vCPUs (AMD EPYC, Intel Xeon)."]}